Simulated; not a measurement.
{"formula": "Y2Sc6O", "space_group": "I4/mmm", "property": "altermagnetism and spin splitting", "method": {"name": "r²SCAN", "program": "dft", "known_error": "Its classing of a given order agreed with a second analysis for all 137 antiferromagnets in our tests, so it is as sure as the calculated order and structure."}, "notes": ["These values belong to the calculated collinear order, which may well not be the real one, and another order would have others.", "In the calculated order, spins are opposed in all of the Y–Y pairs at 4.01 Å and in none at 5.17 Å. The real crystal's pattern can be another.", "The remaining notes are on the crystal's structure and ground state.", "r²SCAN can give a metal moments that are too large, or that the real one lacks, and can choose the wrong order."], "caution": "The crystal's structure or ground state is in some doubt; see the notes after the results.", "values": {"is_altermagnet": false, "largest_spin_moment_within_a_sphere_μB": 0.28}, "structure": {"cell": {"a": 7.313, "c": 8.018}, "sites": [["Y", "4d", 0, 0.5, 0.25], ["Sc", "4e", 0, 0, 0.2865], ["Sc", "8h", 0.2158, 0.2158, 0], ["O", "2a", 0, 0, 0]], "relaxed_in": "r²SCAN", "starting_structure": "a calculated one from the Alexandria database"}, "ground_state": {"method": "r²SCAN", "program": "dft", "energy_above_hull_meV_per_atom": 112, "magnetic_order": "antiferromagnetic", "kind_of_order_is_decided_in_this_method": false}, "notes_on_the_results": {"notes": ["It isn't an altermagnet, since a translation takes one spin's atoms to the other's, which makes the two spins' bands the same at every k-point. None of the orders that were searched is one.", "The remaining notes are on the crystal's structure and ground state.", "The crystal's relaxation began in space group Fm-3m with 9 atoms in the primitive cell, and didn't keep that symmetry.", "The magnetic order is undecided, since a start with parallel spins from this structure ends lower.", "Against the structure on which the magnetic orders were first compared, the lowest one's relaxation strains the crystal by up to 16.7% and shifts atoms by up to 0.46 Å.", "Relaxed from the crystal's structure, a start with parallel spins ends as low or lower, so the magnetic order is in doubt."]}}